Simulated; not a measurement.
{"formula": "CuRhS2", "space_group": "R-3m", "property": "refractive index and optical absorption", "method": {"name": "r²SCAN by independent particles, moved to HSE06's gap, without excitons, local fields, phonons or spin–orbit coupling", "program": "dft", "known_error": "In our tests on 54 crystals with direct gaps over 1.2 eV, it missed the refractive index measured below the gap by 3% on average, while Abbe numbers were about a quarter too high, and absorption near the edge was often only half the measured."}, "notes": ["The onsets share the error of HSE06's gap. In our tests on 13 compounds of Ru, Rh or Os without moments, to which it gave under 2.3 eV, HSE06's gap was always wider than the measured one, by 0.35 eV on average.", "Coordinates of k are in the reciprocal axes of the conventional cell.", "The remaining notes are on the crystal's structure and ground state.", "r²SCAN puts Cu's and Ag's filled d levels too high, so such a compound's gap is typically 0.6 to 1.1 eV too narrow, and can close."], "values": {"refractive_index_at_long_wavelengths": 3.18, "electronic_permittivity": 10.1, "refractive_index_at_589_nm": 3.87, "refractive_index_at_589_nm_by_polarisation": {"across c": 3.75, "along c": 4.09}, "birefringence_at_long_wavelengths": 0.06, "birefringence_at_589_nm": 0.339, "abbe_number": null, "onset_of_direct_absorption_at_1_per_μm_eV": 2.23, "onset_above_band_gap_eV": 0.57, "onset_of_direct_absorption_at_10_per_μm_eV": 2.34, "direct_absorption_at_589_nm_per_μm": 0, "efficiency_of_an_ideal_solar_cell_0.5_μm_thick_by_direct_absorption_percent": 12.5}, "structure": {"cell": {"a": 3.55, "c": 19.954}, "sites": [["Cu", "3a", 0, 0, 0], ["Rh", "3b", 0, 0, 0.5], ["S", "6c", 0, 0, 0.1068]], "relaxed_in": "r²SCAN", "starting_structure": "a calculated one from the Alexandria database"}, "ground_state": {"method": "r²SCAN", "program": "dft", "energy_above_hull_meV_per_atom": 47, "magnetic_order": "none"}, "notes_on_the_results": {"notes": ["Every transition is moved up by 1.00 eV, which makes the least direct gap 2.23 eV, as in HSE06. The band gap in HSE06 is 1.66 eV, and without phonons nothing is absorbed between the two.", "The transition across r²SCAN's least direct gap, at a point near k = (0, 0.26, 0.96), is allowed: its Kane energy 2|p|²/m is 1.16 eV, as a mean over polarisations (0.45 across c and 2.6 along c).", "Up to 9 eV, the mean ε₂, smoothed, has peaks of 16 at 3.6 eV and 4.8 at 8.7 eV.", "The mean index rises by 0.6965 from 656 to 486 nm, for an Abbe number of 4.1, which doesn't count, since the crystal absorbs at or near those wavelengths.", "Sunlight (AM1.5G) offers 23.6 mA/cm² above the band gap of 1.66 eV, of which a film 500 nm thick on a mirror, with no reflection at its front, absorbs 10.1 by direct transitions. With only the radiative loss of a perfect absorber with that gap, a film's efficiency would be 12.5%. With so indirect a gap a real film also absorbs with a phonon's help, as silicon does, and could be far more efficient."]}, "run_times": {"this_property": ["HSE06 single point with band energies (4 atoms, 256 k-points, bands at 5 k-points): 17 s on 16 vCPUs (AMD EPYC).", "r²SCAN single point with independent-particle optics, 2 runs (4 atoms, 256 k-points): 5 s (1 k-point for the optics, 12 empty bands) and 92 s (21 empty bands) on 4 vCPUs (AMD EPYC).", "Together these used 11 vCPU-minutes."]}}